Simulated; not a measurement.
{"formula": "KMgPu2Cl8", "space_group": "P2/m", "property": "relaxed structure and formation energy", "method": {"name": "r²SCAN+rVV10", "program": "dft", "known_error": "On compounds of Pa to Cm in our tests, with or without rVV10, it missed over 50 measured formation enthalpies by 0.07 to 0.08 eV per atom and 147 volumes by 2.2% on average."}, "notes": ["The values with spin–orbit coupling rest on a further run, with no atom moved and the spins started along c. All the others leave it out. With Pa to Cm we haven't tested the coupling's effect on the formation energy against measurement, and it can differ much between functionals and between programs.", "The hull is built from a list of measured and predicted phases of these elements, in the same method. Most of those were relaxed by a learned potential and then loosely by DFT, which in a few left the potential's cell as it was.", "In our tests the cohesive energies of Th to Cm missed by up to 1 eV per atom.", "The density takes Pu's mass number as 244.", "The states at the Fermi level are averaged over about 0.1 eV.", "A label such as Cl1 counts that element's sites, in the structure's order.", "The formation energy is relative to bcc K, hcp Mg, distorted δ-Pu (not its usual form, antiferromagnetic in r²SCAN+rVV10, unlike the real metal) and Cl₂ molecules.", "Our list of phases has no other structure of this formula, so none was compared.", "A partly filled 5f shell has several states in r²SCAN, and a calculation can end in one that is up to 0.1 eV per atom above the lowest, with another gap and another ranking of the magnetic orders. In our tests, r²SCAN's volumes for metals with moments on plutonium ran from 6% too small to 10% too large. In our tests, r²SCAN put plutonium's dihalides, Pu₂Cl₅ and Pu₂Br₅ 50 to 150 meV per atom below mixtures of the metal and the trihalide. That is doubtful, since a study of the phase diagram of Pu and PuCl₃ found no lower chloride (Los Alamos report LADC-5728).", "The moments on plutonium are the spins alone, without the orbital moment, which opposes the spin and is usually as large or larger. The real moments on plutonium, and their order, may be quite different, and in many such metals they vanish. With five 5f electrons plutonium's real moment is about 1 μB at most, and with six it is zero, so a larger spin here doesn't mean a larger real moment.", "Plutonium has no stable isotope, so this crystal is radioactive.", "Without a U, r²SCAN+rVV10 can turn an insulating oxide or halide with moments into a metal.", "r²SCAN+rVV10 can give a metal moments that are too large, or that the real one lacks, and can choose the wrong order."], "caution": "Some of these results are doubtful; see the notes after them.", "structure": {"cell": {"a": 6.243, "b": 8.581, "c": 6.376, "beta": 91.34}, "sites": [["K", "1a", 0, 0, 0], ["Mg", "1b", 0, 0.5, 0], ["Pu", "2l", 0.5, 0.2581, 0.5], ["Cl", "2m", 0.2599, 0, 0.6183], ["Cl", "2n", 0.2439, 0.5, 0.6685], ["Cl", "4o", 0.2342, 0.2914, 0.1485]], "relaxed_in": "r²SCAN+rVV10", "before_relaxation": {"source": "a calculated one from the Alexandria database", "space_group": "P2/m", "cell": {"a": 6.41, "b": 8.594, "c": 6.569, "beta": 92.45}, "sites": [["K", "1a", 0, 0, 0], ["Mg", "1b", 0, 0.5, 0], ["Pu", "2l", 0.5, 0.2589, 0.5], ["Cl", "2m", 0.2792, 0, 0.6346], ["Cl", "2n", 0.2647, 0.5, 0.6775], ["Cl", "4o", 0.2207, 0.293, 0.1651]]}}, "values": {"formation_energy_eV_per_atom": -2.325, "energy_above_hull_meV_per_atom": 91, "cohesive_energy_eV_per_atom": 4.05, "band_gap_eV": 0.0, "states_at_fermi_level_per_eV_per_atom": 0.44, "unenhanced_sommerfeld_coefficient_mJ_per_K2_per_mol_of_atoms": 1.03, "density_g_per_cm3": 4.06, "volume_Å3_per_atom": 28.46, "magnetic_order": "ferromagnetic", "kind_of_order_is_decided_in_this_method": false, "net_moment_μB_per_formula_unit": 11.0, "formation_energy_with_spin_orbit_eV_per_atom": -2.286, "band_gap_with_spin_orbit_eV": 0.0, "states_at_fermi_level_with_spin_orbit_per_eV_per_atom": 0.63, "dimensions_of_bonding": 3, "is_polar": false, "nearest_neighbours_Å": {"Mg–Cl": 2.48, "Pu–Cl": 2.77, "K–Cl": 2.96}, "neighbours": {"K": "6 Cl (2 at 2.96 and 4 at 3.04 Å) [KCl₆ octahedron, angles 69 to 111°]", "Mg": "6 Cl (4 at 2.48 and 2 at 2.63 Å) [MgCl₆ octahedron]", "Pu": "6 Cl (2 at 2.77, 2 at 2.79 and 2 at 2.85 Å) [PuCl₆ octahedron, angles 75 to 100°]", "Cl1": "2 Pu at 2.79 Å and 1 K at 2.96 Å", "Cl2": "1 Mg at 2.63 Å and 2 Pu at 2.85 Å", "Cl3": "1 Mg at 2.48 Å, 1 Pu at 2.77 Å and 1 K at 3.04 Å"}, "lowest_mixture_of_other_formulas": [{"formula": "Pu2Cl5", "space_group": "C2/c", "share_of_atoms": 0.583, "formation_energy_eV_per_atom": -2.505, "structure_is_from": "OQMD"}, {"formula": "KMgCl3", "space_group": "Pnma", "share_of_atoms": 0.417, "formation_energy_eV_per_atom": -2.292, "structure_is_from": "Alexandria"}], "energy_above_that_mixture_meV_per_atom": 91}, "notes_on_the_results": {"notes": ["DFT reaches this structure both by itself and after a learned potential has taken the relaxation's first steps. No distortion of lower symmetry was looked for, except any that an order of spins or orbitals brings, so the crystal may be unstable against one.", "Through its 6 Cl, Mg shares corners with 8 Pu. Through its 6 Cl, Pu shares edges with 2 Pu, and corners with 4 Mg. That count leaves out K.", "The magnetic order is undecided, since the lowest states are too close to rank with confidence.", "Any gap is under 0.05 eV. Its Fermi level lies about 0.1 eV above a gap of about 0.4 eV, with 1 electron between them for every 12 atoms. DFT can miss strong correlation in the 5f bands of plutonium, so the real states at the Fermi level may be quite different.", "Spin–orbit coupling's change in the states at the Fermi level is so large that it may come from a sharp peak in the density of states, and is then unreliable."]}, "run_times": {"relaxation_and_ground_state": ["The learned potential PET-OMat, first guess at the structure, which DFT may not use (12 atoms): 9 s on 4 vCPUs (Intel Xeon).", "r²SCAN+rVV10 single point, 2 runs (12 atoms, 36 k-points, spin-polarised): 48 to 55 s each on 4 vCPUs (AMD EPYC).", "r²SCAN+rVV10 single point, 26 runs (spin-polarised): from 13 s (12 atoms, 72 k-points, light settings) to 2.6 min (24 atoms, 128 k-points) on 16 vCPUs, summing to 19 min.", "r²SCAN+rVV10 relaxation, 3 runs (12 atoms, spin-polarised): from 70 s (108 k-points, 4 steps) to 3.0 min (60 k-points, 13 steps) on 16 vCPUs, summing to 6.4 min.", "r²SCAN+rVV10 single point with band energies, 2 runs (12 atoms, 256 k-points, spin-polarised): 44 s (bands at 21 k-points) and 87 s (bands at 218 k-points) on 16 vCPUs (AMD EPYC).", "r²SCAN+rVV10 single point with density of states (12 atoms, 60 k-points, 480-point k-mesh for the density of states, spin-polarised): 64 s on 16 vCPUs (Intel Xeon).", "r²SCAN+rVV10+SOC single point with density of states (12 atoms, 60 k-points, 480-point k-mesh for the density of states): 4.2 min on 16 vCPUs (AMD EPYC).", "Together these used 8.9 vCPU-hours."]}}